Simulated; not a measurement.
{"formula": "Xe", "space_group": "P6_3/mmc", "property": "Bader charges", "method": {"name": "r²SCAN+rVV10, with Bader's analysis of the density", "program": "our DFT code", "known_error": "In our tests on over 100 crystals, our DFT code's and VASP's mean charges of an element differed by 0.01 e in the median, and by about 0.3 e at most, in perchlorates, where our DFT code's match a calculation with all the electrons."}, "notes": ["A Bader charge is not an oxidation state: in a salt it's usually smaller, and in an alloy it also counts how the atoms share the space.", "Our own script averages the atoms' charges, and gives any maximum of the density on a bond between two like atoms of a non-metal or metalloid to those atoms.", "The values leave out spin–orbit coupling.", "The remaining notes are on the crystal's structure and ground state.", "In a crystal of molecules, the gap in r²SCAN+rVV10 was typically 35 to 45% narrower than by G₀W₀ in our tests.", "With spin–orbit coupling a gap in r²SCAN+rVV10 is usually too narrow, so it needn't be nearer the real one than the gap without."], "structure": {"cell": {"a": 4.326, "c": 7.063}, "sites": [["Xe", "2c", "1/3", "2/3", 0.25]], "relaxed_in": "r²SCAN+rVV10", "starting_structure": "a calculated one from the Materials Project"}, "values": {"mean_charges_e": {"Xe": 0.0}, "mean_basin_volumes_Å3": {"Xe": 55.5}}, "ground_state": {"method": "r²SCAN+rVV10", "program": "our DFT code", "energy_above_hull_meV_per_atom": 0, "magnetic_order": "none"}, "notes_on_the_results": {"notes": ["The basins leave out 3% of the cell, where the density is under 0.001 electrons per bohr³."]}, "run_times": {"this_property": ["Our DFT code, r²SCAN+rVV10 single point with Bader charges (2 atoms, 486 k-points): 7 s on 4 vCPUs (AMD EPYC)."]}}